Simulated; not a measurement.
{"formula": "YPdZn", "space_group": "P-62m", "property": "electric field gradients and quadrupole couplings", "method": {"name": "r²SCAN", "program": "our DFT code", "known_error": "In our tests on 74 crystals, 83 quadrupole couplings of various elements lay typically 10% from the measured ones, and within 25% four times in five, though small ones can be far off."}, "notes": ["The gradients are for atoms at rest. Vzz is the tensor's principal value of largest size. A coupling is the size of eQVzz/h, for the isotope's tabulated quadrupole moment Q (Stone, IAEA, INDC(NDS)-0833, 2021). A site's number counts its element's sites in the structure's order.", "The remaining notes are on the crystal's structure and ground state.", "A real form can lie above another if it is made at high pressure or temperature. DFT can also misrank two forms, as r²SCAN puts rutile above anatase, and hcp Co above bcc."], "caution": "Some of these results are doubtful; see the notes after them.", "values": {"sites": {"Y": {"Vzz_1e21_V_per_m2": -0.69, "asymmetry": 0.64}, "Pd1": {"Vzz_1e21_V_per_m2": null}, "Pd2": {"Vzz_1e21_V_per_m2": 11.4, "asymmetry": 0.0, "isotope": "105Pd", "quadrupole_coupling_size_MHz": 182, "highest_NQR_line_MHz": 54.5}, "Zn": {"Vzz_1e21_V_per_m2": 1.19, "asymmetry": 0.7, "Vzz_axis": "at right angles to c", "isotope": "67Zn", "quadrupole_coupling_size_MHz": 3.5, "highest_NQR_line_MHz": 0.973}}}, "structure": {"cell": {"a": 7.256, "c": 3.849}, "sites": [["Y", "3f", 0.4056, 0, 0], ["Pd", "1a", 0, 0, 0], ["Pd", "2d", "1/3", "2/3", 0.5], ["Zn", "3g", 0.7509, 0, 0.5]], "relaxed_in": "r²SCAN", "starting_structure": "a calculated one from the Materials Project"}, "ground_state": {"method": "r²SCAN", "program": "our DFT code", "energy_above_hull_meV_per_atom": 13, "magnetic_order": "none"}, "notes_on_the_results": {"notes": ["In 10²¹ V/m², Vzz comes out as +0.45 (asymmetry 0.00) at Pd1. That isn't given as a value, since it changes much with the k-points.", "The gradient at Pd2 is what is left of large parts that cancel. In our repeats of gradients over 0.3 × 10²¹ V/m² that passed our other checks, our DFT code's and VASP's sizes differed by over a quarter at 3 of 36 sites of Pd and 12 of 55 of Pt.", "At Y and Pd2, a coarser mesh of k-points may change the gradient by up to a quarter, or by 0.04 × 10²¹ V/m² where it is small.", "The remaining notes are on the crystal's structure and ground state.", "The crystal lies 13 meV per atom above another structure of this formula, one from the Materials Project in space group Pnma."]}, "run_times": {"this_property": ["Our DFT code, r²SCAN single point with electric field gradients (9 atoms, 3,024 k-points): 24 s on 16 vCPUs (AMD EPYC).", "Our DFT code, r²SCAN single point with electric field gradients (9 atoms, 1,377 k-points): 37 s on 4 vCPUs (AMD EPYC).", "Together these used 8.9 vCPU-minutes."]}}